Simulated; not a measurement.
{"formula": "Ru2CrSi", "space_group": "Fm-3m", "property": "altermagnetism and spin splitting", "method": {"name": "r²SCAN", "program": "dft", "known_error": "Its classing of a given order agreed with a second analysis for all 137 antiferromagnets in our tests, so it is as sure as the calculated order and structure."}, "notes": ["These values belong to the calculated collinear order, which may well not be the real one, and another order would have others.", "The remaining notes are on the crystal's structure and ground state.", "In an intermetallic compound, boride, carbide or silicide of a transition metal, the gap in r²SCAN can be too wide as well as too narrow.", "r²SCAN can choose the wrong magnetic order, or give one to a crystal that really has none."], "values": {"is_altermagnet": false, "largest_spin_moment_within_a_sphere_μB": 2.24}, "structure": {"cell": {"a": 5.879}, "sites": [["Ru", "8c", 0.25, 0.25, 0.25], ["Cr", "4a", 0, 0, 0], ["Si", "4b", 0.5, 0.5, 0.5]], "relaxed_in": "r²SCAN", "starting_structure": "a calculated one from the Materials Project"}, "ground_state": {"method": "r²SCAN", "program": "dft", "energy_above_hull_meV_per_atom": 0, "magnetic_order": "antiferromagnetic"}, "notes_on_the_results": {"notes": ["In the calculated order, spins are opposed in 2/3 of the Cr–Cr pairs at 4.16 Å and in 1/3 at 5.88 Å. The real crystal's pattern can be another.", "It isn't an altermagnet, since a translation takes one spin's atoms to the other's, which makes the two spins' bands the same at every k-point. None of the orders that were searched is one."]}}